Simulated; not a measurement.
{"formula": "Ag3In2Ga5", "space_group": "C2/c", "property": "electric field gradients and quadrupole couplings", "method": {"name": "r²SCAN", "program": "dft", "known_error": "In our tests on 74 crystals, 83 quadrupole couplings of various elements lay typically 10% from the measured ones, and within 25% four times in five, though small ones can be far off."}, "notes": ["The gradients are for atoms at rest. Vzz is the tensor's principal value of largest size. A coupling is the size of eQVzz/h, for the isotope's tabulated quadrupole moment Q (Stone, IAEA, INDC(NDS)-0833, 2021). A site's number counts its element's sites in the structure's order.", "Spin–orbit coupling is left out, which can move the gradients at and beside In. In our tests it moved some heavy elements' by next to nothing, and Bi's in Bi₂Se₃ by over half."], "caution": "Some of these results are doubtful; see the notes after them.", "values": {"sites": {"Ag1": {"Vzz_1e21_V_per_m2": -1.96, "asymmetry": 0.15}, "Ag2": {"Vzz_1e21_V_per_m2": -5.98, "asymmetry": 0.2}, "In": {"Vzz_1e21_V_per_m2": 5.99, "asymmetry": 0.59, "isotope": "115In", "quadrupole_coupling_size_MHz": 112, "highest_NQR_line_MHz": 18.1}, "Ga1": {"Vzz_1e21_V_per_m2": 5.21, "asymmetry": 0.4, "Vzz_axis": "at 70° to its shortest bond (to Ag)", "isotope": "69Ga", "quadrupole_coupling_size_MHz": 21.5, "highest_NQR_line_MHz": 11.0}, "Ga2": {"Vzz_1e21_V_per_m2": -6.08, "asymmetry": 0.22, "Vzz_axis": "towards a neighbouring Ag", "isotope": "69Ga", "quadrupole_coupling_size_MHz": 25.1, "highest_NQR_line_MHz": 12.7}, "Ga3": {"Vzz_1e21_V_per_m2": 3.49, "asymmetry": 0.25, "Vzz_axis": "at 67° to its shortest bond (to Ga)", "isotope": "69Ga", "quadrupole_coupling_size_MHz": 14.4, "highest_NQR_line_MHz": 7.29}}}, "structure": {"cell": {"a": 11.994, "b": 12.309, "c": 5.798, "beta": 113.65}, "sites": [["Ag", "4e", 0, 0.016, 0.25], ["Ag", "8f", 0.1074, 0.3503, 0.6694], ["In", "8f", 0.1258, 0.2289, 0.1392], ["Ga", "4e", 0, 0.4678, 0.25], ["Ga", "8f", 0.1393, 0.1415, 0.6502], ["Ga", "8f", 0.2411, 0.496, 0.5093]], "relaxed_in": "r²SCAN", "starting_structure": "a calculated one from the Alexandria database"}, "ground_state": {"method": "r²SCAN", "program": "dft", "energy_above_hull_meV_per_atom": 89, "magnetic_order": "none"}, "notes_on_the_results": {"notes": ["By Löwdin's projections, Ga1's p orbital along the axis of Vzz holds 0.59 electrons, and the two across it 0.76 each on average; Ga2's p orbital along the axis of Vzz holds 0.85 electrons, and the two across it 0.72 each on average; Ga3's p orbital along the axis of Vzz holds 0.65 electrons, and the two across it 0.71 each on average. These counts move charge from anions to cations, so they compare only between sites with like neighbours, and to about 0.03 electron. In our tests an imbalance of under 0.2 electron followed the gradient poorly.", "At Ag1, Ag2 and In, a coarser mesh of k-points may change the gradient by up to a quarter, or by 0.04 × 10²¹ V/m² where it is small.", "The remaining notes are on the crystal's structure and ground state.", "The crystal's relaxation moved far from the starting structure."]}, "run_times": {"this_property": ["r²SCAN single point with electric field gradients, 2 runs (20 atoms): 37 s (256 k-points) and 83 s (539 k-points) on 16 vCPUs (Intel Xeon).", "r²SCAN single point (20 atoms, 256 k-points): 68 s on 16 vCPUs (Intel Xeon).", "Together these used 50 vCPU-minutes."]}}